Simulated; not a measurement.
{"formula": "CaCr2O4", "space_group": "Pnma", "property": "shifts of the vibrations at Γ with pressure", "method": {"name": "harmonic modes at Γ, from force constants by displacements in r²SCAN+U, in cells with 2% less and more volume, with the shape and atoms relaxed, in the same magnetic order", "program": "The DFT code, with our own scripts for the modes and their slopes", "known_error": "We haven't tested a magnet's slopes against measurement, but in 14 insulators without moments, half of 62 measured slopes, all under 10 cm⁻¹ per GPa, were met within 0.4."}, "notes": ["A Grüneisen parameter is −d ln ν/d ln V, and a slope is that times the frequency over the bulk modulus, both at zero pressure and 0 K.", "In our tests, two codes' Grüneisen parameters differed by up to 0.15 for lines above 170 cm⁻¹, and mostly by up to 0.4 for those from 90 to 150, and none under 90 was compared. For a line near 90 cm⁻¹ that pressure softens fast, they were −5.9 and −4.4.", "Polar modes are taken at their transverse frequencies.", "The magnetic order lowers the symmetry, and so splits some lines. Their means are given.", "The remaining notes are on the crystal's structure and ground state.", "In our tests on oxides, the gap in r²SCAN with a U missed measured ones by 0.5 eV on average, and was about as often too wide as too narrow.", "r²SCAN+U can choose the wrong magnetic order, or give one to a crystal that really has none."], "values": {"highest_mode_slope_cm-1_per_GPa": 4.5, "highest_mode_gruneisen_parameter": 1.25, "least_gruneisen_parameter_of_modes_from_50_cm-1": 0.4, "modes": [{"frequency_cm-1": 133, "symmetry": "Au", "allowed_in": "neither Raman nor infrared", "gruneisen_parameter": 1.5, "slope_cm-1_per_GPa": 1.0, "kinetic_energy_and_motion": "Cr 71%, O 29%"}, {"frequency_cm-1": 133, "symmetry": "B3u", "allowed_in": "infrared", "gruneisen_parameter": 1.0, "slope_cm-1_per_GPa": 0.7, "kinetic_energy_and_motion": "Cr 54%, O 31%, Ca 15%"}, {"frequency_cm-1": 134, "symmetry": "Au", "allowed_in": "neither Raman nor infrared", "gruneisen_parameter": 1.4, "slope_cm-1_per_GPa": 1.0, "kinetic_energy_and_motion": "Cr 50%, Ca 27%, O 23%"}, {"frequency_cm-1": 138, "symmetry": "Ag", "allowed_in": "Raman", "gruneisen_parameter": 0.4, "slope_cm-1_per_GPa": 0.3, "kinetic_energy_and_motion": "Cr 47%, O 31%, Ca 22%"}, {"frequency_cm-1": 138, "symmetry": "B1u", "allowed_in": "infrared", "gruneisen_parameter": 1.5, "slope_cm-1_per_GPa": 1.1, "kinetic_energy_and_motion": "Cr 50%, O 26%, Ca 24%"}, {"frequency_cm-1": 161, "symmetry": "B1g", "allowed_in": "Raman", "gruneisen_parameter": 1.5, "slope_cm-1_per_GPa": 1.2, "kinetic_energy_and_motion": "Ca 56%, Cr 28%, O 16%"}, {"frequency_cm-1": 164, "symmetry": "B3u", "allowed_in": "infrared", "gruneisen_parameter": 1.4, "slope_cm-1_per_GPa": 1.2, "kinetic_energy_and_motion": "Cr 48%, O 28%, Ca 24%"}, {"frequency_cm-1": 173, "symmetry": "B3g", "allowed_in": "Raman", "gruneisen_parameter": 2.13, "slope_cm-1_per_GPa": 1.9, "kinetic_energy_and_motion": "Ca 92%"}, {"frequency_cm-1": 176, "symmetry": "B2u", "allowed_in": "infrared", "gruneisen_parameter": 1.48, "slope_cm-1_per_GPa": 1.4, "kinetic_energy_and_motion": "Cr 71%, O 21%"}, {"frequency_cm-1": 189, "symmetry": "Au", "allowed_in": "neither Raman nor infrared", "gruneisen_parameter": 2.21, "slope_cm-1_per_GPa": 2.2, "kinetic_energy_and_motion": "Ca 69%, Cr 24%"}, {"frequency_cm-1": 194, "symmetry": "B1g", "allowed_in": "Raman", "gruneisen_parameter": 1.59, "slope_cm-1_per_GPa": 1.6, "kinetic_energy_and_motion": "Cr 45%, Ca 41%"}, {"frequency_cm-1": 199, "symmetry": "Ag", "allowed_in": "Raman", "gruneisen_parameter": 1.22, "slope_cm-1_per_GPa": 1.3, "kinetic_energy_and_motion": "Ca 69%, Cr 20%"}, {"frequency_cm-1": 199, "symmetry": "B1u", "allowed_in": "infrared", "gruneisen_parameter": 1.64, "slope_cm-1_per_GPa": 1.7, "kinetic_energy_and_motion": "Cr 58%, Ca 21%, O 21%"}, {"frequency_cm-1": 201, "symmetry": "B2u", "allowed_in": "infrared", "gruneisen_parameter": 2.17, "slope_cm-1_per_GPa": 2.3, "kinetic_energy_and_motion": "Ca 70%, Cr 24%"}, {"frequency_cm-1": 206, "symmetry": "B2g", "allowed_in": "Raman", "gruneisen_parameter": 1.63, "slope_cm-1_per_GPa": 1.7, "kinetic_energy_and_motion": "Cr 53%, O 33%"}, {"frequency_cm-1": 210, "symmetry": "B3g", "allowed_in": "Raman", "gruneisen_parameter": 0.73, "slope_cm-1_per_GPa": 0.8, "kinetic_energy_and_motion": "Cr 81%, O 19%"}, {"frequency_cm-1": 227, "symmetry": "B3g", "allowed_in": "Raman", "gruneisen_parameter": 1.0, "slope_cm-1_per_GPa": 1.2, "kinetic_energy_and_motion": "Cr 77%, O 18%"}, {"frequency_cm-1": 228, "symmetry": "B2g", "allowed_in": "Raman", "gruneisen_parameter": 1.09, "slope_cm-1_per_GPa": 1.3, "kinetic_energy_and_motion": "Cr 52%, Ca 29%, O 19%"}, {"frequency_cm-1": 235, "symmetry": "B2g", "allowed_in": "Raman", "gruneisen_parameter": 1.23, "slope_cm-1_per_GPa": 1.5, "kinetic_energy_and_motion": "Ca 64%, O 23%"}, {"frequency_cm-1": 241, "symmetry": "Ag", "allowed_in": "Raman", "gruneisen_parameter": 1.49, "slope_cm-1_per_GPa": 1.9, "kinetic_energy_and_motion": "Ca 48%, Cr 37%"}, {"frequency_cm-1": 242, "symmetry": "B3u", "allowed_in": "infrared", "gruneisen_parameter": 1.84, "slope_cm-1_per_GPa": 2.3, "kinetic_energy_and_motion": "Cr 47%, Ca 28%, O 24%"}, {"frequency_cm-1": 246, "symmetry": "B1g", "allowed_in": "Raman", "gruneisen_parameter": 0.79, "slope_cm-1_per_GPa": 1.0, "kinetic_energy_and_motion": "Cr 89%"}, {"frequency_cm-1": 246, "symmetry": "B1u", "allowed_in": "infrared", "gruneisen_parameter": 1.81, "slope_cm-1_per_GPa": 2.3, "kinetic_energy_and_motion": "Cr 66%, O 29%"}, {"frequency_cm-1": 286, "symmetry": "B1u", "allowed_in": "infrared", "gruneisen_parameter": 2.0, "slope_cm-1_per_GPa": 3.0, "kinetic_energy_and_motion": "Ca 77%"}, {"frequency_cm-1": 288, "symmetry": "B3u", "allowed_in": "infrared", "gruneisen_parameter": 2.29, "slope_cm-1_per_GPa": 3.4, "kinetic_energy_and_motion": "Ca 64%, O 18%, Cr 18%"}, {"frequency_cm-1": 302, "symmetry": "Ag", "allowed_in": "Raman", "gruneisen_parameter": 1.95, "slope_cm-1_per_GPa": 3.0, "kinetic_energy_and_motion": "Cr 52%, O 41%"}, {"frequency_cm-1": 304, "symmetry": "B2g", "allowed_in": "Raman", "gruneisen_parameter": 1.61, "slope_cm-1_per_GPa": 2.5, "kinetic_energy_and_motion": "Ca 44%, Cr 30%, O 26%"}, {"frequency_cm-1": 308, "symmetry": "B2g", "allowed_in": "Raman", "gruneisen_parameter": 1.48, "slope_cm-1_per_GPa": 2.4, "kinetic_energy_and_motion": "Cr 47%, O 36%, Ca 17%"}, {"frequency_cm-1": 309, "symmetry": "B1u", "allowed_in": "infrared", "gruneisen_parameter": 1.29, "slope_cm-1_per_GPa": 2.1, "kinetic_energy_and_motion": "O 93%"}, {"frequency_cm-1": 323, "symmetry": "Ag", "allowed_in": "Raman", "gruneisen_parameter": 1.8, "slope_cm-1_per_GPa": 3.0, "kinetic_energy_and_motion": "O 40%, Cr 39%, Ca 21%"}, {"frequency_cm-1": 330, "symmetry": "B1u", "allowed_in": "infrared", "gruneisen_parameter": 2.0, "slope_cm-1_per_GPa": 3.4, "kinetic_energy_and_motion": "Ca 50%, Cr 29%, O 21%"}, {"frequency_cm-1": 330, "symmetry": "B3u", "allowed_in": "infrared", "gruneisen_parameter": 1.95, "slope_cm-1_per_GPa": 3.3, "kinetic_energy_and_motion": "Ca 39%, Cr 39%, O 22%"}, {"frequency_cm-1": 341, "symmetry": "Ag", "allowed_in": "Raman", "gruneisen_parameter": 1.27, "slope_cm-1_per_GPa": 2.2, "kinetic_energy_and_motion": "Cr 48%, O 34%, Ca 18%"}, {"frequency_cm-1": 350, "symmetry": "B3u", "allowed_in": "infrared", "gruneisen_parameter": 1.13, "slope_cm-1_per_GPa": 2.0, "kinetic_energy_and_motion": "O 78%, Cr 16%"}, {"frequency_cm-1": 355, "symmetry": "B2g", "allowed_in": "Raman", "gruneisen_parameter": 1.13, "slope_cm-1_per_GPa": 2.1, "kinetic_energy_and_motion": "Cr 42%, O 39%, Ca 19%"}, {"frequency_cm-1": 381, "symmetry": "B2g", "allowed_in": "Raman", "gruneisen_parameter": 0.96, "slope_cm-1_per_GPa": 1.9, "kinetic_energy_and_motion": "Cr 78%, O 22%"}, {"frequency_cm-1": 385, "symmetry": "B3u", "allowed_in": "infrared", "gruneisen_parameter": 1.46, "slope_cm-1_per_GPa": 2.9, "kinetic_energy_and_motion": "O 80%, Cr 19%"}, {"frequency_cm-1": 390, "symmetry": "Ag", "allowed_in": "Raman", "gruneisen_parameter": 0.84, "slope_cm-1_per_GPa": 1.7, "kinetic_energy_and_motion": "Cr 52%, O 39%"}, {"frequency_cm-1": 429, "symmetry": "B1u", "allowed_in": "infrared", "gruneisen_parameter": 1.2, "slope_cm-1_per_GPa": 2.7, "kinetic_energy_and_motion": "O 82%, Cr 18%"}, {"frequency_cm-1": 436, "symmetry": "B2u", "allowed_in": "infrared", "gruneisen_parameter": 1.91, "slope_cm-1_per_GPa": 4.3, "kinetic_energy_and_motion": "O 93%; stretches Cr–O"}, {"frequency_cm-1": 438, "symmetry": "Au", "allowed_in": "neither Raman nor infrared", "gruneisen_parameter": 1.94, "slope_cm-1_per_GPa": 4.4, "kinetic_energy_and_motion": "O 91%; stretches Cr–O"}, {"frequency_cm-1": 442, "symmetry": "B3g", "allowed_in": "Raman", "gruneisen_parameter": 1.95, "slope_cm-1_per_GPa": 4.4, "kinetic_energy_and_motion": "O 83%, Cr 17%; stretches Cr–O"}, {"frequency_cm-1": 442, "symmetry": "B1g", "allowed_in": "Raman", "gruneisen_parameter": 1.92, "slope_cm-1_per_GPa": 4.4, "kinetic_energy_and_motion": "O 86%; stretches Cr–O"}, {"frequency_cm-1": 444, "symmetry": "Ag", "allowed_in": "Raman", "gruneisen_parameter": 1.31, "slope_cm-1_per_GPa": 3.0, "kinetic_energy_and_motion": "O 50%, Cr 47%"}, {"frequency_cm-1": 449, "symmetry": "B2g", "allowed_in": "Raman", "gruneisen_parameter": 1.39, "slope_cm-1_per_GPa": 3.2, "kinetic_energy_and_motion": "O 80%, Cr 18%; stretches Cr–O"}, {"frequency_cm-1": 454, "symmetry": "B2u", "allowed_in": "infrared", "gruneisen_parameter": 1.56, "slope_cm-1_per_GPa": 3.7, "kinetic_energy_and_motion": "O 83%, Cr 17%; stretches Cr–O"}, {"frequency_cm-1": 455, "symmetry": "Au", "allowed_in": "neither Raman nor infrared", "gruneisen_parameter": 1.56, "slope_cm-1_per_GPa": 3.7, "kinetic_energy_and_motion": "O 83%, Cr 16%; stretches Cr–O"}, {"frequency_cm-1": 466, "symmetry": "B3g", "allowed_in": "Raman", "gruneisen_parameter": 1.38, "slope_cm-1_per_GPa": 3.3, "kinetic_energy_and_motion": "O 96%; stretches Cr–O"}, {"frequency_cm-1": 468, "symmetry": "B1g", "allowed_in": "Raman", "gruneisen_parameter": 1.45, "slope_cm-1_per_GPa": 3.5, "kinetic_energy_and_motion": "O 93%; stretches Cr–O"}, {"frequency_cm-1": 472, "symmetry": "B3u", "allowed_in": "infrared", "gruneisen_parameter": 1.41, "slope_cm-1_per_GPa": 3.4, "kinetic_energy_and_motion": "O 72%, Cr 28%; stretches Cr–O"}, {"frequency_cm-1": 476, "symmetry": "Au", "allowed_in": "neither Raman nor infrared", "gruneisen_parameter": 1.63, "slope_cm-1_per_GPa": 4.0, "kinetic_energy_and_motion": "O 84%; stretches Cr–O"}, {"frequency_cm-1": 476, "symmetry": "B2u", "allowed_in": "infrared", "gruneisen_parameter": 1.63, "slope_cm-1_per_GPa": 4.0, "kinetic_energy_and_motion": "O 87%; stretches Cr–O"}, {"frequency_cm-1": 477, "symmetry": "Ag", "allowed_in": "Raman", "gruneisen_parameter": 0.93, "slope_cm-1_per_GPa": 2.3, "kinetic_energy_and_motion": "O 88%; stretches Cr–O"}, {"frequency_cm-1": 479, "symmetry": "B1u", "allowed_in": "infrared", "gruneisen_parameter": 1.44, "slope_cm-1_per_GPa": 3.6, "kinetic_energy_and_motion": "O 69%, Cr 31%; stretches Cr–O"}, {"frequency_cm-1": 484, "symmetry": "B1g", "allowed_in": "Raman", "gruneisen_parameter": 1.42, "slope_cm-1_per_GPa": 3.6, "kinetic_energy_and_motion": "O 98%; stretches Cr–O"}, {"frequency_cm-1": 486, "symmetry": "B3g", "allowed_in": "Raman", "gruneisen_parameter": 1.48, "slope_cm-1_per_GPa": 3.7, "kinetic_energy_and_motion": "O 97%; stretches Cr–O"}, {"frequency_cm-1": 488, "symmetry": "B2g", "allowed_in": "Raman", "gruneisen_parameter": 0.83, "slope_cm-1_per_GPa": 2.1, "kinetic_energy_and_motion": "O 75%, Cr 24%"}, {"frequency_cm-1": 493, "symmetry": "Ag", "allowed_in": "Raman", "gruneisen_parameter": 1.24, "slope_cm-1_per_GPa": 3.2, "kinetic_energy_and_motion": "O 86%; stretches Cr–O"}, {"frequency_cm-1": 494, "symmetry": "B1u", "allowed_in": "infrared", "gruneisen_parameter": 1.69, "slope_cm-1_per_GPa": 4.3, "kinetic_energy_and_motion": "O 83%, Cr 16%; stretches Cr–O"}, {"frequency_cm-1": 494, "symmetry": "B2g", "allowed_in": "Raman", "gruneisen_parameter": 1.34, "slope_cm-1_per_GPa": 3.4, "kinetic_energy_and_motion": "O 89%; stretches Cr–O"}, {"frequency_cm-1": 504, "symmetry": "Au", "allowed_in": "neither Raman nor infrared", "gruneisen_parameter": 1.33, "slope_cm-1_per_GPa": 3.5, "kinetic_energy_and_motion": "O 82%, Cr 18%; stretches Cr–O"}, {"frequency_cm-1": 505, "symmetry": "B2u", "allowed_in": "infrared", "gruneisen_parameter": 1.35, "slope_cm-1_per_GPa": 3.5, "kinetic_energy_and_motion": "O 80%, Cr 20%; stretches Cr–O"}, {"frequency_cm-1": 505, "symmetry": "B3u", "allowed_in": "infrared", "gruneisen_parameter": 1.35, "slope_cm-1_per_GPa": 3.5, "kinetic_energy_and_motion": "O 77%, Cr 23%; stretches Cr–O"}, {"frequency_cm-1": 511, "symmetry": "B3g", "allowed_in": "Raman", "gruneisen_parameter": 1.38, "slope_cm-1_per_GPa": 3.6, "kinetic_energy_and_motion": "O 83%, Cr 17%; stretches Cr–O"}, {"frequency_cm-1": 511, "symmetry": "B1g", "allowed_in": "Raman", "gruneisen_parameter": 1.39, "slope_cm-1_per_GPa": 3.7, "kinetic_energy_and_motion": "O 83%, Cr 17%; stretches Cr–O"}, {"frequency_cm-1": 522, "symmetry": "Ag", "allowed_in": "Raman", "gruneisen_parameter": 1.77, "slope_cm-1_per_GPa": 4.8, "kinetic_energy_and_motion": "O 86%; stretches Cr–O"}, {"frequency_cm-1": 522, "symmetry": "B1u", "allowed_in": "infrared", "gruneisen_parameter": 1.42, "slope_cm-1_per_GPa": 3.8, "kinetic_energy_and_motion": "O 80%, Cr 20%; stretches Cr–O"}, {"frequency_cm-1": 530, "symmetry": "B3u", "allowed_in": "infrared", "gruneisen_parameter": 1.8, "slope_cm-1_per_GPa": 4.9, "kinetic_energy_and_motion": "O 88%; stretches Cr–O"}, {"frequency_cm-1": 538, "symmetry": "B2g", "allowed_in": "Raman", "gruneisen_parameter": 1.23, "slope_cm-1_per_GPa": 3.4, "kinetic_energy_and_motion": "O 95%; stretches Cr–O"}, {"frequency_cm-1": 554, "symmetry": "Ag", "allowed_in": "Raman", "gruneisen_parameter": 1.18, "slope_cm-1_per_GPa": 3.4, "kinetic_energy_and_motion": "O 89%; stretches Cr–O"}, {"frequency_cm-1": 595, "symmetry": "Ag", "allowed_in": "Raman", "gruneisen_parameter": 1.21, "slope_cm-1_per_GPa": 3.7, "kinetic_energy_and_motion": "O 98%"}, {"frequency_cm-1": 600, "symmetry": "B3u", "allowed_in": "infrared", "gruneisen_parameter": 0.97, "slope_cm-1_per_GPa": 3.0, "kinetic_energy_and_motion": "O 79%, Cr 20%; stretches Cr–O"}, {"frequency_cm-1": 606, "symmetry": "B1u", "allowed_in": "infrared", "gruneisen_parameter": 1.11, "slope_cm-1_per_GPa": 3.5, "kinetic_energy_and_motion": "O 88%; stretches Cr–O"}, {"frequency_cm-1": 611, "symmetry": "B2g", "allowed_in": "Raman", "gruneisen_parameter": 1.25, "slope_cm-1_per_GPa": 4.0, "kinetic_energy_and_motion": "O 89%; stretches Cr–O"}, {"frequency_cm-1": 624, "symmetry": "B1u", "allowed_in": "infrared", "gruneisen_parameter": 1.08, "slope_cm-1_per_GPa": 3.5, "kinetic_energy_and_motion": "O 82%, Cr 17%; stretches Cr–O"}, {"frequency_cm-1": 633, "symmetry": "B2g", "allowed_in": "Raman", "gruneisen_parameter": 1.3, "slope_cm-1_per_GPa": 4.3, "kinetic_energy_and_motion": "O 86%; stretches Cr–O"}, {"frequency_cm-1": 649, "symmetry": "B3u", "allowed_in": "infrared", "gruneisen_parameter": 1.23, "slope_cm-1_per_GPa": 4.1, "kinetic_energy_and_motion": "O 94%; stretches Cr–O"}, {"frequency_cm-1": 665, "symmetry": "B3u", "allowed_in": "infrared", "gruneisen_parameter": 1.05, "slope_cm-1_per_GPa": 3.6, "kinetic_energy_and_motion": "O 78%, Cr 20%; stretches Cr–O"}, {"frequency_cm-1": 672, "symmetry": "B1u", "allowed_in": "infrared", "gruneisen_parameter": 1.17, "slope_cm-1_per_GPa": 4.1, "kinetic_energy_and_motion": "O 87%; stretches Cr–O"}, {"frequency_cm-1": 680, "symmetry": "Ag", "allowed_in": "Raman", "gruneisen_parameter": 1.31, "slope_cm-1_per_GPa": 4.6, "kinetic_energy_and_motion": "O 90%; stretches Cr–O"}, {"frequency_cm-1": 699, "symmetry": "B2g", "allowed_in": "Raman", "gruneisen_parameter": 1.25, "slope_cm-1_per_GPa": 4.5, "kinetic_energy_and_motion": "O 86%; stretches Cr–O"}], "bulk_modulus_GPa": 194, "percent_change_of_axes_for_1_percent_of_volume": {"a": 0.38, "b": 0.32, "c": 0.29}}, "measured": ["Measured: bulk modulus 183 GPa (295 K, synchrotron X-ray diffraction to 16.2 GPa)."], "structure": {"cell": {"a": 9.091, "b": 2.967, "c": 10.64}, "sites": [["Ca", "4c", 0.2404, 0.25, 0.1594], ["Cr", "4c", 0.0596, 0.25, 0.3871], ["Cr", "4c", 0.0836, 0.25, 0.8991], ["O", "4c", 0.0827, 0.25, 0.573], ["O", "4c", 0.2977, 0.25, 0.839], ["O", "4c", 0.3833, 0.25, 0.525], ["O", "4c", 0.4726, 0.25, 0.2852]], "relaxed_in": "r²SCAN+U (U = 1 eV on Cr)", "starting_structure": "a measured one from the Crystallography Open Database"}, "ground_state": {"method": "r²SCAN+U", "program": "dft", "energy_above_hull_meV_per_atom": 0, "magnetic_order": "antiferromagnetic"}, "notes_on_the_results": {"notes": ["A separate calculation of its harmonic spectrum, by frozen waves, found no imaginary mode at its own wavevectors."]}, "run_times": {"this_property": ["r²SCAN+U relaxation in a fixed cell, 7 runs (56 atoms, 72 k-points, spin-polarised): from 64 s (3 steps) to 1.8 min (4 steps) on 16 vCPUs (AMD EPYC), summing to 9.8 min.", "r²SCAN+U finite-difference Γ-point phonons with their ground state, 3 runs (56 atoms, 24 k-points, spin-polarised): 20 min to 2.7 h each on 16 vCPUs, summing to 3.5 h.", "Together these used 58 vCPU-hours."]}}